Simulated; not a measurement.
{"formula": "Ba3In2O6", "space_group": "I4/mmm", "property": "Seebeck coefficient against doping and temperature", "of": {"carriers": "holes"}, "method": {"name": "Boltzmann equation at a constant relaxation time, on HSE06's bands with spin–orbit coupling, as our own script fitted them to its levels and r²SCAN's", "program": "The DFT code and BoltzTraP2 26.3.1", "known_error": "In our only tests with gaps over 1 eV in r²SCAN, on three oxides and TiCoSb, whose gaps reach 2.2 eV, it fell short of all 14 measured coefficients, typically by a third. Our checks add no k-points between the lines that a note describes, so a value can occasionally be off by several times what they show, above all where many bands cross near an edge, as in a supercell."}, "notes": ["Each mass is that of one parabolic band with as many holes and the same conductivity or Seebeck coefficient.", "While one sign of carrier conducts, the coefficient depends on how the relaxation time changes with energy, and not on its length. The second set of values has scattering in proportion to the density of states, which in doped crystals missed measurements by more, nearly always falling short, and sometimes had the wrong sign.", "The highest power factor is sought among the dopings of 10¹⁷ to 10²¹ per cm³ that give the coefficient the carriers' own sign, and leave the Fermi level within 0.5 eV of the gap.", "Doping only moves the Fermi level in the static crystal's bands, which is crude at 10²¹ per cm³. Phonon drag and polarons are left out, and whether the crystal can be so doped or so heated isn't calculated.", "The remaining notes are on the crystal's structure and ground state.", "The gap of an oxide of Zn, Cd, In or tetravalent Sn in r²SCAN is often half the real one."], "caution": "Some of these results are doubtful; see the notes after them.", "values": {"net_doping_per_cm3": [1e+18, 1e+19, 1e+20, 1e+21], "seebeck_coefficient_microvolt_per_K": {"300 K": [567, 370, 178, 41], "600 K": [642, 443, 247, 74], "900 K": [684, 486, 289, 105]}, "seebeck_coefficient_with_scattering_by_density_of_states_microvolt_per_K": {"300 K": [536, 339, 156, 32], "600 K": [621, 423, 229, 52], "900 K": [659, 461, 264, 68]}, "seebeck_coefficient_by_axis_microvolt_per_K": {"a": {"300 K": [567, 370, 178, 41], "600 K": [642, 443, 247, 74], "900 K": [684, 486, 289, 105]}, "c": {"300 K": [null, null, null, null], "600 K": [null, null, null, null], "900 K": [null, null, null, null]}}, "conductivity_over_relaxation_time_1e18_per_ohm_m_s": {"300 K": [0.032, 0.32, 3.2, 31], "600 K": [0.031, 0.31, 3.1, 31], "900 K": [0.03, 0.3, 3.0, 28]}, "conductivity_over_relaxation_time_by_axis_1e18_per_ohm_m_s": {"a": {"300 K": [0.049, 0.49, 4.8, 47], "600 K": [0.047, 0.47, 4.7, 46], "900 K": [0.046, 0.46, 4.5, 42]}, "c": {"300 K": [null, null, null, null], "600 K": [null, null, null, null], "900 K": [null, null, null, null]}}, "fermi_level_below_the_valence_band_top_eV": {"300 K": [-0.11, -0.05, 0.02, 0.22], "600 K": [-0.27, -0.15, -0.02, 0.22], "900 K": [-0.45, -0.27, -0.08, 0.2]}, "conductivity_mass_in_electron_masses": {"300 K": [0.87, 0.87, 0.88, 0.9], "600 K": [0.9, 0.9, 0.91, 0.92], "900 K": [0.93, 0.93, 0.93, 1.0]}, "seebeck_mass_in_electron_masses": {"300 K": [1.8, 1.8, 1.7, 1.4], "600 K": [1.6, 1.6, 1.5, 1.3], "900 K": [1.5, 1.5, 1.4, 1.3]}, "highest_power_factor_over_relaxation_time_1e10_W_per_m_K2_s": {"300 K": 10, "600 K": 23, "900 K": 36}, "doping_at_that_power_factor_per_cm3": {"300 K": 1e+20, "600 K": 3e+20, "900 K": 5e+20}, "seebeck_coefficient_at_that_power_factor_microvolt_per_K": {"300 K": 157, "600 K": 154, "900 K": 162}, "gap_of_these_bands_eV": 2.1}, "structure": {"cell": {"a": 4.203, "c": 21.652}, "sites": [["Ba", "2a", 0, 0, 0], ["Ba", "4e", 0, 0, 0.1831], ["In", "4e", 0, 0, 0.3977], ["O", "4e", 0, 0, 0.3016], ["O", "8g", 0, 0.5, 0.084]], "relaxed_in": "r²SCAN", "starting_structure": "a measured one from the Crystallography Open Database"}, "ground_state": {"method": "r²SCAN", "program": "dft", "energy_above_hull_meV_per_atom": 0, "magnetic_order": "none"}, "notes_on_the_results": {"notes": ["The bands are r²SCAN's, corrected by a fit to HSE06's own levels at 40 k-points. Near the edges the fit misses a point that is left out of it by about 4 meV, on average.", "The bands have a gap of 2.10 eV, against a gap of 1.36 eV in r²SCAN with spin–orbit coupling.", "Within 0.3 eV of their top, the valence bands have maxima at the zone-boundary point k = (0.5, 0.5, 0) (one valley) and at the zone-boundary point k = (0.5, 0.5, 0) (one valley, 0.03 eV lower). Here k is in the reciprocal axes of the conventional cell. Valleys with a barrier of under 15 meV between them count as one. Where two bands cross, the interpolation can make the crossing look like a valley.", "The sums count the calculated bands' states within 1.2 eV of the band edges, with BoltzTraP2's limit on the Fermi function's argument (fd._FD_XMAX) set to 60. For the second set, our script finds the mean squared velocity at each energy in bins of 0.005 meV, on up to eight randomly shifted k-meshes.", "BoltzTraP2 interpolated the bands from 255 k-points that symmetry leaves distinct, and misses further points near the edges by about 2 meV. The crystal's lattice planes lie up to 10.8 Å apart, so each k-point near a band edge was put on a line of 12 across the zone, at right angles to those planes. As a check, the sums were repeated with lines of half as many, and with a Fourier series that is smoother from one line to the next, each time with other random shifts. That changes the given tables of Seebeck coefficients and conductivities by 5% or less, with a coefficient's size taken as at least 86 μV/K and at most 500. Any that it changes by over 5%, or doesn't give, is null, as is an axis's coefficient wherever its conductivity is. So is any mass or power factor that rests on one, or itself changes by over 10%, or whose best doping isn't settled. The values along an axis are null wherever it conducts under 2% as well as the best, since the fit's errors of a few meV can exceed the bands' own dispersion along it.", "The values without an axis are for grains of all orientations side by side. It can conduct under 5% as well along c as it does at best, so the coefficient there is of little use."]}, "run_times": {"this_property": ["r²SCAN+SOC single point with band energies, 5 runs (11 atoms, 64 k-points): from 13 s (bands at 23 k-points) to 1.7 min (bands at 131 k-points) on 16 vCPUs, summing to 3.6 min.", "r²SCAN+SOC single point with band energies (11 atoms, 64 k-points, bands at 6 k-points): 32 s on 4 vCPUs (AMD EPYC).", "Gaussian-process model of a hybrid's correction to the bands, 3 runs: 1 to 2 s each on 4 vCPUs (Intel Xeon), summing to 4 s.", "HSE06+SOC single point with band energies, 2 runs (11 atoms, 25 k-points, light settings): 5.2 min (bands at 19 k-points) and 6.8 min (bands at 15 k-points) on 16 vCPUs (AMD EPYC).", "BoltzTraP2, band interpolation and Boltzmann transport, 3 runs (11 atoms, 9 bands): from 11 s to 19 s (both of those: 255 irreducible k-points) on 4 vCPUs (AMD EPYC), summing to 44 s.", "BoltzTraP2, band interpolation and search for valleys (11 atoms, 9 bands, 130 irreducible k-points): 3 s on 4 vCPUs (AMD EPYC).", "Together these used 4.3 vCPU-hours."]}}